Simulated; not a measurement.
{"fragment": "HI", "formula": "HI", "covered_by": "F*, 12 in the cell, or 11.8 a nm²", "face": "Ru(0001)", "about": "Part of a network of reactions for the thermal atomic layer deposition of Ru on itself. The slab was cut from the crystal at rev-vdW-DF2's lattice (a = 2.711, c = 4.276 Å), and is 6.4 Å thick, with its lowest 50% of atoms held. In rev-vdW-DF2's tests of this slab with Cl, CO and an adatom, a finer k-mesh than the energies' moved an energy of adsorption by up to 0.01 eV (0.5%), a wider cell (where the site was the same) by 0.01 eV (0.6%), and more held layers by 0.07 eV (3.3%), where the percentages are of those energies' mean size.", "method": "Plane-wave PAW DFT in our DFT code. rev-vdW-DF2 made the structures and vibrations, from starts that learned potentials proposed, and r²SCAN+rVV10, optB88-vdW and RPBE are single points on those structures. optB88-vdW is close kin to rev-vdW-DF2, so their agreement shows little. RPBE has no dispersion, so it binds large fragments too weakly, to the slab and to each other. A star marks what is adsorbed. Energies are electronic, with no zero-point energy unless they say so. PET-MAD ran with D3 dispersion. The slab is Ru64, with its lowest 32 atoms held, in a cell of 1.02 nm² by 25 Å, with a dipole correction. Its k-mesh is 2×2 shifted for structures and 3×3 shifted for energies, which are extrapolated from a Gaussian smearing of 0.2 eV. Each energy had a search for lower electronic states. rev-vdW-DF2's also tested for a magnet, and the other methods have spin only where it found one. In a bond or a structure the slab's atoms are marked (s) and the layer's (l), and z is from the slab's highest atom under the layer alone. Atoms count as bonded within 1.22 times the sum of their covalent radii plus 0.1 Å, and hollows of different stacking aren't told apart. Wavenumbers are with the slab held still, so by the reduced mass the stretch of a bond to one of its atoms is too low, by up to about half where that atom is much the lighter. The layer is held still too, so the stretch of a heavy atom's bond to one of its light atoms can be several times too low. The layer's copies are spectators, and whatever the equation names is added to them. Every structure has that same count, which stay whole on the slab but are arranged anew, and its energy is taken against the layer alone, as its own search arranged it, which needn't be the lowest way. What is added can squeeze the spectators into the rest of a small cell, which can cost more than on a wide face at this coverage. Only a metal atom that is added, bare or in a complex, may bond to spectators, and not if one of its ligands is their like. Any other bond to one counts as another species, and so as another step. Whether such a layer would form, or last at a process's temperature, isn't tested here.", "the_layer_alone_in_rev-vdW-DF2": {"copies_by_their_bonds": {"F to 3 Ru": 8, "F to 1 Ru": 4}}, "known_errors": ["Against 9 binding energies of H, O and small molecules on Ru, Rh and Ir, derived from measurements, the mean absolute error was 0.33 eV (29% of the mean size) in rev-vdW-DF2, 0.49 (43%) in r²SCAN+rVV10, 0.33 (29%) in optB88-vdW and 0.29 (25%) in RPBE. In rev-vdW-DF2, all of them were too strong. RPBE's error is mostly that of NH₃ and two alkanes, which it binds too weakly or not at all. In rev-vdW-DF2, 7 differences between them of over 0.2 eV (0.61 on average) were 25% off, and 100% had the right sign. So rev-vdW-DF2 missed our pass mark (0.2 eV and 25%, with differences under 50% off and 85% right in sign). Trends between faces are barely tested. No measured case had a halogen, a precursor or a large ligand, or was on Mo or a compound.", "That check is of clean faces. Among spectators only two values were checked, water's binding among O on Ru and CO's barrier to burning among O on Rh (with 0.44 of a layer, against the measured 0.5), and the mean absolute error was 0.18 eV (20% of the mean size) in rev-vdW-DF2, 0.33 (37%) in r²SCAN+rVV10, 0.18 (21%) in optB88-vdW and 0.27 (30%) in RPBE. These are too few for a pass.", "A lower arrangement may exist. A fragment that is no step's reactant has seldom had such a start.", "Of 161 random states and tops on covered faces, a search twice as long from another seed found one lower by over 0.1 eV for 29 (18%), by 1.12 eV at most, and only a higher one for 25. It found one for 1 of the 2 that had none.", "In 14 random cases with no spin in the narrower cells, VASP's r²SCAN+rVV10 gave the saddles' heights over their two ends within 0.008 eV of this program's on average (1.0% of their mean size), and 0.04 eV at worst."], "search": "The learned potential PET-MAD relaxed 72 starts, and then 32 changes to the lowest. Some were set aside, as it bonded to a spectator (25 starts); it broke up (8 starts); a spectator rose out of contact with the slab (1 start). Another learned potential relaxed the lowest again. DFT relaxed 5 of the proposed structures.", "reaction": "HI(g) → HI*", "its_energy_eV": {"covered": {"rev-vdW-DF2": -0.54, "r²SCAN+rVV10": -0.71, "optB88-vdW": -0.55, "RPBE": 0.45, "range": "1.16 eV, 206% of their mean size (0.17 eV without RPBE)", "signs": "differ, but only by RPBE's"}, "clean": {"rev-vdW-DF2": -0.78, "r²SCAN+rVV10": -0.9, "optB88-vdW": -0.77, "RPBE": -0.17}}, "rise_from_the_clean_face_eV": {"rev-vdW-DF2": 0.24, "r²SCAN+rVV10": 0.19, "optB88-vdW": 0.21, "RPBE": 0.63, "range": "0.44 eV, 139% of their mean size (0.05 eV without RPBE)", "signs": "agree"}, "in_rev-vdW-DF2": {"bonded": "I to 1 Ru", "bonded_on_the_clean_face": "I to 1 Ru", "bonds_to_the_slab_Å": {"I1–Ru(s)": [2.71]}, "own_bonds_Å": {"I1–H2": 1.65}, "bader_charge_e": 0.4, "bader_charges_e": {"I1": 0.4, "H2": -0.0}, "work_function_eV": {"the_layer_alone": 7.5, "with_it": 6.63}, "wavenumbers_cm-1": "51 68 109 234 537 2099", "to_the_nearest_spectators_Å": ["I1–F(l) 2.73", "I1–F(l) 3.37", "I1–F(l) 3.40"], "structure_Å": "I1 0.00 0.00 2.69; H2 0.74 -1.45 2.99; Ru(s) 0.05 -0.13 -0.03; F(l) -1.26 2.28 1.88; F(l) 2.87 1.38 1.59; F(l) 0.09 -3.22 1.62"}, "doubts": ["Some of these results are doubtful; see the notes after them."], "notes_on_the_results": {"doubts": ["In rev-vdW-DF2 2 of 3 starts of HI* on the clean face didn't stay as they were. The lowest of those became H* + I*, 2.30 eV below the given state, which may be short-lived."]}, "run_times": ["a search for a fragment's layers with the learned potential PET-MAD (88 atoms): 1,569 s on 16 vCPUs (AMD EPYC).", "anneals by molecular dynamics, and relaxations with a learned potential, and not DFT (76 atoms): 120 s on one shared H100.", "relaxations with a learned potential, and not DFT, 2 runs (76 to 78 atoms): 1 to 2 s each on one shared H100.", "rev-vdW-DF2 relaxation of a slab in our DFT code, 9 runs (76 to 78 atoms): 44 to 377 s each on 16 vCPUs (AMD EPYC, Intel Xeon).", "rev-vdW-DF2 single point on a slab in our DFT code, with a search for lower electronic states, 4 runs (76 to 78 atoms): 115 to 426 s each on 16 vCPUs (AMD EPYC, Intel Xeon).", "a search for a fragment's poses with the learned potential PET-MAD (66 atoms): 152 s on 16 vCPUs (AMD EPYC).", "a search for a fragment's poses among spectators with the learned potential PET-MAD (78 atoms): 283 s on 16 vCPUs (AMD EPYC).", "r²SCAN+rVV10 single point on a slab in our DFT code, with a search for lower electronic states, 2 runs (76 to 78 atoms): 130 to 290 s each on 16 vCPUs (AMD EPYC, Intel Xeon).", "optB88-vdW single point on a slab in our DFT code, with a search for lower electronic states, 2 runs (76 to 78 atoms): 162 to 178 s each on 16 vCPUs (Intel Xeon).", "RPBE single point on a slab in our DFT code, with a search for lower electronic states, 2 runs (76 to 78 atoms): 41 to 51 s each on 16 vCPUs (AMD EPYC).", "rev-vdW-DF2 force constants of an adsorbate by finite differences in our DFT code (78 atoms): 374 s on 16 vCPUs (Intel Xeon)."]}